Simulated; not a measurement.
{"series": "Wet etching of GeF₃–OGe(OH)₃, with 3 further water molecules", "what_changes": "the etchant", "about": "These values are gathered from the members' own records, and the series may have further members that aren't given here. A pair of members is compared in the methods that have both. The methods disagree on it if two put it in opposite orders, each by more than any stated margin, and it's otherwise too close to tell if one is within that margin. Signs are counted likewise. A percentage is null where the mean size is within the margin. Agreement between methods doesn't show that they're right.", "quantities": [{"quantity": "the free-energy barrier at 25 °C, in kJ/mol, as the largest rise from the separate reactants, their complex or an intermediate", "methods_and_checks": ["Each cluster is a free molecule, whose name gives the bond that breaks after a dash, or as atoms 1 and 2 of its SMILES, and one step's rate isn't a film's etch rate. The functionals' values are def2-TZVPD single points by PySCF 2.15.1, in SMD water unless another continuum is named, on B3LYP-D4's structures, which a learned potential proposed, and with B3LYP-D4's vibrations. Any CCSD(T) is Psi4 1.11's DLPNO, with MP2's correction to the basis limit and ωB97M-V's solvation. The separate reactants are the cluster alone, and the etchant with its waters, each at 1 mol/L but for water, which is pure. Every method's barrier is along the path whose top is the lowest found by ωB97M-V, though it may start from a minimum beside that path, and every method's highest free energy is on that same path, which needn't be the lowest by the other methods. These calculations missed their check against measurements. ωB97M-V's barriers are 13 kJ/mol (17%) off on average for molecules in water, and order 49 of 53 clearly different pairs rightly, but its differences are about as far off as the measured ones are large. Against films' etch rates it's 27 kJ/mol (30%) off for Si, Ge and their compounds, and 44 (54%) too low for metals' oxides. It orders only 24 of 35 clear pairs of films rightly, and wrongly makes nitride faster than silica in dilute HF, and Ge slower than Si in H₂O₂.", {"for": ["HF with H₃O⁺", "HCl"], "about": "The etchant's parts start together, and the cost of bringing them together from a dilute bath is left out."}], "members": [{"member": "HF", "note": "Associative.", "ωB97M-V": 32.7, "PBE0-D3(BJ)": 25.7, "r²SCAN-D4": 30.5, "LC-ωPBE-D3(BJ)": 31.2, "ωB97M-V in C-PCM": 35.5}, {"member": "F⁻", "note": "Associative.", "ωB97M-V": 36.5, "PBE0-D3(BJ)": 32.7, "r²SCAN-D4": 36.8, "LC-ωPBE-D3(BJ)": 36.5, "ωB97M-V in C-PCM": 41.3}, {"member": "HF₂⁻", "note": "Associative.", "ωB97M-V": 55.3, "PBE0-D3(BJ)": 44.9, "r²SCAN-D4": 51.1, "LC-ωPBE-D3(BJ)": 50.5, "ωB97M-V in C-PCM": 49.9}, {"member": "HF with H₃O⁺", "note": "Associative. Its zero leaves out the coming together of HF and H₃O⁺ from a dilute bath, whose free energy is +21 kJ/mol by ωB97M-V at 1 mol/L, from three waters round each.", "ωB97M-V": 40.6, "PBE0-D3(BJ)": 36.9, "r²SCAN-D4": 39.3, "LC-ωPBE-D3(BJ)": 42.1, "ωB97M-V in C-PCM": 48.5}, {"member": "H₃PO₄", "note": "Associative.", "ωB97M-V": 48.5, "PBE0-D3(BJ)": 46.0, "r²SCAN-D4": 46.1, "LC-ωPBE-D3(BJ)": 49.0, "ωB97M-V in C-PCM": 60.8}, {"member": "HCl", "note": "Associative. Its zero leaves out the coming together of Cl⁻ and H₃O⁺ from a dilute bath, whose free energy is +22 kJ/mol by ωB97M-V at 1 mol/L, from three waters round each.", "ωB97M-V": 24.8, "PBE0-D3(BJ)": 22.9, "r²SCAN-D4": 22.0, "LC-ωPBE-D3(BJ)": 23.1, "ωB97M-V in C-PCM": 29.1}, {"member": "H₂O₂, keeping its O–O bond", "note": "Associative.", "ωB97M-V": 46.6, "PBE0-D3(BJ)": 40.3, "r²SCAN-D4": 42.8, "LC-ωPBE-D3(BJ)": 45.2, "ωB97M-V in C-PCM": 49.7}], "agreement": {"margin": 4.0, "all methods": {"on_each_member's_sign": {"agree": 7, "disagree": 0}, "on_each_pair's_order": {"agree": 13, "disagree": 1, "too_close_to_tell": 7}}, "PBE0-D3(BJ) against ωB97M-V": {"on_each_member's_sign": {"agree": 7, "disagree": 0}, "on_each_pair's_order": {"agree": 16, "disagree": 0, "too_close_to_tell": 5}, "mean_difference": -5.09, "mean_absolute_difference_as_percent_of_the_mean_size": 12.5, "mean_absolute_difference_in_changes_between_members_as_percent_of_their_mean_size": 27.9}, "r²SCAN-D4 against ωB97M-V": {"on_each_member's_sign": {"agree": 7, "disagree": 0}, "on_each_pair's_order": {"agree": 17, "disagree": 0, "too_close_to_tell": 4}, "mean_difference": -2.34, "mean_absolute_difference_as_percent_of_the_mean_size": 6.0, "mean_absolute_difference_in_changes_between_members_as_percent_of_their_mean_size": 14.3}, "LC-ωPBE-D3(BJ) against ωB97M-V": {"on_each_member's_sign": {"agree": 7, "disagree": 0}, "on_each_pair's_order": {"agree": 17, "disagree": 0, "too_close_to_tell": 4}, "mean_difference": -1.06, "mean_absolute_difference_as_percent_of_the_mean_size": 4.0, "mean_absolute_difference_in_changes_between_members_as_percent_of_their_mean_size": 18.6}, "ωB97M-V in C-PCM against ωB97M-V": {"on_each_member's_sign": {"agree": 7, "disagree": 0}, "on_each_pair's_order": {"agree": 15, "disagree": 1, "too_close_to_tell": 5}, "mean_difference": 4.26, "mean_absolute_difference_as_percent_of_the_mean_size": 14.2, "mean_absolute_difference_in_changes_between_members_as_percent_of_their_mean_size": 48.8}}}, {"quantity": "the path's highest free energy above the separate reactants at 25 °C, in kJ/mol", "methods_and_checks": ["Each cluster is a free molecule, whose name gives the bond that breaks after a dash, or as atoms 1 and 2 of its SMILES, and one step's rate isn't a film's etch rate. The functionals' values are def2-TZVPD single points by PySCF 2.15.1, in SMD water unless another continuum is named, on B3LYP-D4's structures, which a learned potential proposed, and with B3LYP-D4's vibrations. Any CCSD(T) is Psi4 1.11's DLPNO, with MP2's correction to the basis limit and ωB97M-V's solvation. The separate reactants are the cluster alone, and the etchant with its waters, each at 1 mol/L but for water, which is pure. Every method's barrier is along the path whose top is the lowest found by ωB97M-V, though it may start from a minimum beside that path, and every method's highest free energy is on that same path, which needn't be the lowest by the other methods. These calculations missed their check against measurements. ωB97M-V's barriers are 13 kJ/mol (17%) off on average for molecules in water, and order 49 of 53 clearly different pairs rightly, but its differences are about as far off as the measured ones are large. Against films' etch rates it's 27 kJ/mol (30%) off for Si, Ge and their compounds, and 44 (54%) too low for metals' oxides. It orders only 24 of 35 clear pairs of films rightly, and wrongly makes nitride faster than silica in dilute HF, and Ge slower than Si in H₂O₂.", {"for": ["HF with H₃O⁺", "HCl"], "about": "The etchant's parts start together, and the cost of bringing them together from a dilute bath is left out."}], "members": [{"member": "HF", "ωB97M-V": 19.1, "PBE0-D3(BJ)": 14.4, "r²SCAN-D4": 12.2, "LC-ωPBE-D3(BJ)": 20.6, "ωB97M-V in C-PCM": 24.4}, {"member": "F⁻", "ωB97M-V": 15.3, "PBE0-D3(BJ)": 9.7, "r²SCAN-D4": 2.8, "LC-ωPBE-D3(BJ)": 20.9, "ωB97M-V in C-PCM": 9.8}, {"member": "HF₂⁻", "ωB97M-V": 22.6, "PBE0-D3(BJ)": 15.9, "r²SCAN-D4": 9.4, "LC-ωPBE-D3(BJ)": 25.7, "ωB97M-V in C-PCM": 9.4}, {"member": "HF with H₃O⁺", "ωB97M-V": 27.4, "PBE0-D3(BJ)": 25.3, "r²SCAN-D4": 25.1, "LC-ωPBE-D3(BJ)": 29.5, "ωB97M-V in C-PCM": 48.5}, {"member": "H₃PO₄", "ωB97M-V": 14.8, "PBE0-D3(BJ)": 11.9, "r²SCAN-D4": 7.3, "LC-ωPBE-D3(BJ)": 17.8, "ωB97M-V in C-PCM": 15.8}, {"member": "HCl", "ωB97M-V": 13.8, "PBE0-D3(BJ)": 10.6, "r²SCAN-D4": 9.7, "LC-ωPBE-D3(BJ)": 14.7, "ωB97M-V in C-PCM": 19.2}, {"member": "H₂O₂, keeping its O–O bond", "ωB97M-V": 26.6, "PBE0-D3(BJ)": 21.0, "r²SCAN-D4": 18.9, "LC-ωPBE-D3(BJ)": 30.2, "ωB97M-V in C-PCM": 33.7}], "agreement": {"margin": 4.0, "all methods": {"on_each_member's_sign": {"agree": 6, "disagree": 0, "too_close_to_tell": 1}, "on_each_pair's_order": {"agree": 8, "disagree": 4, "too_close_to_tell": 9}}, "PBE0-D3(BJ) against ωB97M-V": {"on_each_member's_sign": {"agree": 7, "disagree": 0}, "on_each_pair's_order": {"agree": 11, "disagree": 0, "too_close_to_tell": 10}, "mean_difference": -4.4, "mean_absolute_difference_as_percent_of_the_mean_size": 22.1, "mean_absolute_difference_in_changes_between_members_as_percent_of_their_mean_size": 30.1}, "r²SCAN-D4 against ωB97M-V": {"on_each_member's_sign": {"agree": 6, "disagree": 0, "too_close_to_tell": 1}, "on_each_pair's_order": {"agree": 11, "disagree": 0, "too_close_to_tell": 10}, "mean_difference": -7.74, "mean_absolute_difference_as_percent_of_the_mean_size": 38.8, "mean_absolute_difference_in_changes_between_members_as_percent_of_their_mean_size": 70.2}, "LC-ωPBE-D3(BJ) against ωB97M-V": {"on_each_member's_sign": {"agree": 7, "disagree": 0}, "on_each_pair's_order": {"agree": 12, "disagree": 0, "too_close_to_tell": 9}, "mean_difference": 2.83, "mean_absolute_difference_as_percent_of_the_mean_size": 14.2, "mean_absolute_difference_in_changes_between_members_as_percent_of_their_mean_size": 26.9}, "ωB97M-V in C-PCM against ωB97M-V": {"on_each_member's_sign": {"agree": 7, "disagree": 0}, "on_each_pair's_order": {"agree": 11, "disagree": 2, "too_close_to_tell": 8}, "mean_difference": 3.03, "mean_absolute_difference_as_percent_of_the_mean_size": 42.0, "mean_absolute_difference_in_changes_between_members_as_percent_of_their_mean_size": 184.8}}}, {"quantity": "the free energy of the whole reaction with the neutral reagent, between separate molecules with no explicit water at 25 °C, in kJ/mol", "methods_and_checks": ["Each cluster is a free molecule, whose name gives the bond that breaks after a dash, or as atoms 1 and 2 of its SMILES, and one step's rate isn't a film's etch rate. The functionals' values are def2-TZVPD single points by PySCF 2.15.1, in SMD water unless another continuum is named, on B3LYP-D4's structures, which a learned potential proposed, and with B3LYP-D4's vibrations. Any CCSD(T) is Psi4 1.11's DLPNO, with MP2's correction to the basis limit and ωB97M-V's solvation. The separate reactants are the cluster alone, and the etchant with its waters, each at 1 mol/L but for water, which is pure.", "Against eight measured equilibria, ωB97M-V's net reactions are 28 kJ/mol (109%) too favourable for the four in which HF replaces a borate's OH, and 6 (47%) off on average for the rest.", {"for": ["HF"], "about": "Against the NBS tables (Wagman et al., J. Phys. Chem. Ref. Data 11, Suppl. 2, 1982), ωB97M-V in SMD hydrates a lone HF 14 kJ/mol (43%) too weakly, and a water 4 kJ/mol (16%) too strongly, which by itself makes the side with HF too high."}], "members": [{"member": "HF", "ωB97M-V": -7.0, "PBE0-D3(BJ)": -6.4, "r²SCAN-D4": -10.4, "LC-ωPBE-D3(BJ)": -5.6, "CCSD(T)": -4.1, "ωB97M-V in C-PCM": -0.6}, {"member": "H₃PO₄", "ωB97M-V": 15.2, "PBE0-D3(BJ)": 14.8, "r²SCAN-D4": 15.2, "LC-ωPBE-D3(BJ)": 14.9, "CCSD(T)": 15.6, "ωB97M-V in C-PCM": 18.4}, {"member": "HCl", "ωB97M-V": -21.3, "PBE0-D3(BJ)": -25.4, "r²SCAN-D4": -22.2, "LC-ωPBE-D3(BJ)": -19.0, "CCSD(T)": -19.0, "ωB97M-V in C-PCM": -17.4}, {"member": "H₂O₂, keeping its O–O bond", "ωB97M-V": 24.4, "PBE0-D3(BJ)": 24.5, "r²SCAN-D4": 19.9, "LC-ωPBE-D3(BJ)": 28.1, "CCSD(T)": 23.4, "ωB97M-V in C-PCM": 25.6}], "agreement": {"margin": 4.0, "all methods": {"on_each_member's_sign": {"agree": 3, "disagree": 0, "too_close_to_tell": 1}, "on_each_pair's_order": {"agree": 6, "disagree": 0}}, "PBE0-D3(BJ) against ωB97M-V": {"on_each_member's_sign": {"agree": 4, "disagree": 0}, "on_each_pair's_order": {"agree": 6, "disagree": 0}, "mean_difference": -0.95, "mean_absolute_difference_as_percent_of_the_mean_size": 7.7, "mean_absolute_difference_in_changes_between_members_as_percent_of_their_mean_size": 9.2}, "r²SCAN-D4 against ωB97M-V": {"on_each_member's_sign": {"agree": 4, "disagree": 0}, "on_each_pair's_order": {"agree": 6, "disagree": 0}, "mean_difference": -2.2, "mean_absolute_difference_as_percent_of_the_mean_size": 13.0, "mean_absolute_difference_in_changes_between_members_as_percent_of_their_mean_size": 10.0}, "LC-ωPBE-D3(BJ) against ωB97M-V": {"on_each_member's_sign": {"agree": 4, "disagree": 0}, "on_each_pair's_order": {"agree": 6, "disagree": 0}, "mean_difference": 1.78, "mean_absolute_difference_as_percent_of_the_mean_size": 11.3, "mean_absolute_difference_in_changes_between_members_as_percent_of_their_mean_size": 8.1}, "CCSD(T) against ωB97M-V": {"on_each_member's_sign": {"agree": 4, "disagree": 0}, "on_each_pair's_order": {"agree": 6, "disagree": 0}, "mean_difference": 1.15, "mean_absolute_difference_as_percent_of_the_mean_size": 9.7, "mean_absolute_difference_in_changes_between_members_as_percent_of_their_mean_size": 8.5}, "ωB97M-V in C-PCM against ωB97M-V": {"on_each_member's_sign": {"agree": 3, "disagree": 0, "too_close_to_tell": 1}, "on_each_pair's_order": {"agree": 6, "disagree": 0}, "mean_difference": 3.68, "mean_absolute_difference_as_percent_of_the_mean_size": 21.6, "mean_absolute_difference_in_changes_between_members_as_percent_of_their_mean_size": 10.2}}}]}